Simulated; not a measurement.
{"material": "P6/mmm TaB₂(10-11) on Immm Nb₃B₄(001)", "family": "joints between two conductors", "design": {"substrate": "Nb3B4", "film": "TaB2", "fit": 1}, "method": "One abrupt interface between two stoichiometric slabs in vacuum, at 0 K, with the film strained to the substrate. Indices are on the axes of each space group's standard setting. Each crystal was relaxed beforehand in r²SCAN+rVV10 in VASP. The learned potential PET-MAD ranked its faces and endings, and with D3 chose the arrangement, and but for magnetic metals and some other magnets set the film's thinning and inner displacements and each slab's far face, which DFT holds as they are. r²SCAN+rVV10 in our DFT code (PAW, 480 eV, dipole correction) relaxed up to 6 Å on each side of the interface, and the same atoms of each slab alone, for up to three pairs of endings. The values are those of the pair with the highest work of separation less the cost of its two cuts, which is the potential's less what the bare slabs gain in DFT.", "check_against_measurements": {"summary": "The works were compared with published values for 30 pairs. The 6 pairs of solid elements, whose values rest on estimated surface energies, were 0.27 J/m² off (root mean square), but the 24 of a metal on a carbide, nitride or boride, mostly measured as liquid drops and then raised by 28% (the median by which the solid metals' calculated surface energies exceed their liquids' measured surface tensions), were 1.3 J/m² too high on average, and their differences hardly beat predicting none (1.15 against 1.26 J/m²). The work functions of 41 faces, nearly all of elements, were 0.31 eV off, and 0.11 eV too low on average. Works between other compounds, and the distance, are unchecked. About a fifth of the library was added after this comparison: most of its magnets, ordered alloys and semimetals, every crystal of over 24 atoms, and those with Pr, Nd or a noble gas.", "properties": {"work of separation": {"bar": "missed, with an error in a change of 1.18 J/m², against a bar of 0.45 and 1.44 for predicting no change", "least_change_taken_as_resolved": "1.45 J/m²"}, "contact potential": {"bar": "missed, with an error in a change of 0.41 eV, against a bar of 0.30 and 0.82 for predicting no change", "least_change_taken_as_resolved": "0.45 eV"}}}, "warnings": ["Nothing tests how far the two crystals would react in time, or whether this interface could be grown. Other faces, endings or oxygen contents can give very different values."], "substrate": {"formula": "Nb3B4", "space_group": "Immm", "lattice_lengths_A": [3.141, 3.298, 14.069], "face": "(001)", "cells_in_the_ending": 1, "outer_planes_before_relaxing": "Nb, B at 0.7 Å, B at 1.7 Å, Nb at 2.6 Å", "on_the_relaxed_bare_face": "each element's outermost atom lies at a depth of 0.0 Å for Nb and 0.7 Å for B", "bare_work_function_eV": 4.07}, "film": {"formula": "TaB2", "space_group": "P6/mmm", "lattice_lengths_A": [3.082, 3.082, 3.31], "face": "(10-11)", "cells_in_the_ending": 1, "outer_planes_before_relaxing": "B, Ta at 0.3 Å, B at 0.7 Å, B at 2.1 Å", "on_the_relaxed_bare_face": "each element's outermost atom lies at a depth of 0.0 Å for B and 0.4 Å for Ta", "note": "The lattice lengths are the unstrained crystal's, and the bare levels the strained film's.", "bare_work_function_eV": 4.51}, "fit": "4 cells of TaB₂(10-11) on 5 of Nb₃B₄(001), with [1-210] along [100], in 51.8 Å² and 142 atoms; the film is strained by +1.9% and −3.0% in the plane and +0.0% along its normal", "values": {"work_of_separation_J_per_m2": 3.93, "shortest_distance_across_A": 2.24, "contact_potential_eV": 0.44}, "standard_errors": {}, "definitions": {"work_of_separation_J_per_m2": "The energy to part the interface into two relaxed slabs, with the film still strained.", "shortest_distance_across_A": "The shortest distance between an atom of the substrate and one of the film.", "contact_potential_eV": "The film's work function less the substrate's, on the bare faces that join."}, "search": ["the learned potential PET-MAD, with D3's dispersion, relaxed 32 placings, and has a work of separation of 4.30 J/m² for this one", "Nb₃B₄ ends, before relaxing and in one cell of its face, in Nb, B at 0.7 Å, B at 1.7 Å, Nb at 2.6 Å", "TaB₂ ends, before relaxing and in one cell of its face, in B, Ta at 0.3 Å, B at 0.7 Å, B at 2.1 Å"], "other_endings": [], "bonding": "shortest distance across 2.24 Å (B–Nb, the film's atom first); contacts within 1.17 times their covalent radii and 0.7 Å of both atoms' shortest: B–Nb 19.3 per nm² at 2.24–2.71 Å, Ta–Nb 7.7 per nm² at 2.77–3.02 Å", "structure": {"cell_A": [[3.141, 0.0, 0.0], [0.0, 16.491, 0.0], [0.0, 0.0, 38.4]], "symbols": "Nb B B Nb B B Nb Nb B B Nb B B Nb Nb B B Nb B B Nb Nb B B Nb B B Nb Nb B B Nb B B Nb Nb B B Nb B B Nb Nb B B Nb B B Nb Nb B B Nb B B Nb Nb B B Nb B B Nb Nb B B Nb B B Nb B Ta B B Ta B B Ta B B Ta B B Ta B B Ta B B Ta B B Ta B B Ta B B Ta B B Ta B B Ta B B Ta B B Ta B B Ta B B Ta B B Ta B B Ta B B Ta B B Ta B B Ta B B Ta B B Ta B B Ta B", "substrate_atoms": 70, "positions_from_the_learned_potential_A": [[3.14, 1.65, 6.57], [1.57, 3.29, 7.27], [3.14, 3.3, 8.21], [1.57, 1.65, 9.11], [3.14, 3.3, 10.01], [1.57, 0.0, 10.97], [0.0, 1.65, 11.7], [1.57, 3.3, 13.53], [3.14, 1.64, 14.27], [1.57, 1.64, 15.21], [3.14, 16.47, 16.17], [1.57, 1.68, 17.01], [3.14, 1.69, 17.88], [1.57, 0.08, 18.77], [3.14, 4.95, 6.57], [1.57, 6.59, 7.27], [3.14, 6.59, 8.21], [1.57, 4.95, 9.11], [3.14, 6.6, 10.01], [1.57, 3.3, 10.97], [0.0, 4.95, 11.7], [1.57, 6.6, 13.53], [3.14, 4.95, 14.24], [1.57, 4.95, 15.18], [3.14, 3.31, 16.08], [1.57, 4.98, 16.98], [3.14, 4.99, 17.83], [1.57, 3.41, 18.71], [3.14, 8.24, 6.57], [1.57, 9.89, 7.27], [3.14, 9.89, 8.21], [1.57, 8.24, 9.11], [3.14, 9.89, 10.01], [1.57, 6.6, 10.97], [0.0, 8.25, 11.7], [1.57, 9.89, 13.53], [0.0, 8.25, 14.23], [1.57, 8.25, 15.18], [0.0, 6.61, 16.09], [1.57, 8.24, 16.97], [0.0, 8.23, 17.84], [1.57, 6.64, 18.73], [3.14, 11.54, 6.57], [1.57, 13.19, 7.27], [3.14, 13.19, 8.21], [1.57, 11.54, 9.11], [3.14, 13.19, 10.01], [1.57, 9.9, 10.97], [0.0, 11.54, 11.7], [1.57, 13.19, 13.53], [0.0, 11.56, 14.27], [1.57, 11.56, 15.22], [0.0, 9.89, 16.07], [1.57, 11.52, 17.04], [0.0, 11.47, 17.9], [1.58, 9.8, 18.68], [3.14, 14.84, 6.57], [1.57, 16.49, 7.27], [3.14, 16.49, 8.21], [1.57, 14.84, 9.11], [3.14, 16.49, 10.01], [1.57, 13.19, 10.97], [0.0, 14.84, 11.7], [1.57, 16.49, 13.53], [3.14, 14.83, 14.31], [1.57, 14.83, 15.27], [0.0, 13.19, 16.19], [1.57, 14.81, 17.16], [3.14, 14.84, 18.09], [1.57, 13.06, 18.93], [3.12, 4.95, 31.83], [1.55, 6.69, 31.4], [1.55, 4.32, 31.59], [1.55, 3.26, 29.78], [3.13, 5.02, 29.42], [3.13, 2.67, 29.1], [1.56, 5.68, 27.71], [1.55, 3.35, 27.37], [3.13, 5.13, 27.03], [3.13, 4.05, 25.64], [1.56, 5.83, 25.31], [1.56, 3.5, 24.96], [3.13, 6.51, 23.59], [3.13, 4.17, 23.23], [1.56, 5.94, 22.93], [1.56, 4.88, 20.57], [3.13, 6.55, 21.27], [3.13, 4.16, 20.68], [1.55, 0.83, 31.83], [3.13, 2.57, 31.4], [3.12, 0.19, 31.59], [3.13, 15.62, 29.78], [1.56, 0.89, 29.42], [1.55, 15.04, 29.1], [3.13, 1.56, 27.71], [3.12, 15.71, 27.37], [1.56, 1.0, 27.03], [1.56, 16.41, 25.64], [3.13, 1.7, 25.32], [3.13, 15.85, 24.95], [1.56, 2.39, 23.61], [1.56, 0.05, 23.26], [3.13, 1.81, 22.97], [3.13, 0.74, 21.49], [1.56, 2.46, 21.32], [1.56, 0.18, 20.98], [3.12, 13.2, 31.83], [1.55, 14.94, 31.4], [1.55, 12.56, 31.59], [1.55, 11.5, 29.78], [3.13, 13.26, 29.42], [3.13, 10.92, 29.1], [1.56, 13.93, 27.71], [1.55, 11.59, 27.37], [3.13, 13.37, 27.03], [3.13, 12.29, 25.64], [1.56, 14.07, 25.27], [1.56, 11.74, 24.94], [3.13, 14.77, 23.51], [3.13, 12.43, 23.2], [1.56, 14.22, 22.82], [1.56, 13.12, 21.4], [3.13, 14.89, 21.05], [3.13, 12.53, 20.77], [1.55, 9.07, 31.83], [3.13, 10.81, 31.4], [3.12, 8.44, 31.59], [3.13, 7.38, 29.78], [1.56, 9.14, 29.42], [1.55, 6.8, 29.1], [3.13, 9.81, 27.71], [3.12, 7.47, 27.37], [1.56, 9.25, 27.03], [1.56, 8.17, 25.64], [3.13, 9.95, 25.29], [3.13, 7.62, 24.95], [1.56, 10.62, 23.57], [1.56, 8.28, 23.2], [3.12, 10.04, 22.86], [3.13, 8.96, 21.28], [1.55, 10.77, 21.25], [1.56, 8.34, 20.69]], "relaxed_positions_A": [[3.14, 1.65, 6.57], [1.57, 3.29, 7.27], [3.14, 3.3, 8.21], [1.57, 1.65, 9.11], [3.14, 3.3, 10.01], [1.57, 0.0, 10.97], [0.0, 1.65, 11.7], [1.57, 3.3, 13.53], [3.14, 1.63, 14.29], [1.57, 1.64, 15.24], [3.14, 16.47, 16.19], [1.57, 1.69, 17.08], [3.14, 1.69, 17.96], [1.57, 0.05, 18.8], [3.14, 4.95, 6.57], [1.57, 6.59, 7.27], [3.14, 6.59, 8.21], [1.57, 4.95, 9.11], [3.14, 6.6, 10.01], [1.57, 3.3, 10.97], [0.0, 4.95, 11.7], [1.57, 6.6, 13.53], [3.14, 4.95, 14.26], [1.57, 4.96, 15.21], [3.14, 3.3, 16.11], [1.57, 4.97, 17.01], [3.14, 4.99, 17.86], [1.57, 3.43, 18.74], [3.14, 8.24, 6.57], [1.57, 9.89, 7.27], [3.14, 9.89, 8.21], [1.57, 8.24, 9.11], [3.14, 9.89, 10.01], [1.57, 6.6, 10.97], [0.0, 8.25, 11.7], [1.57, 9.89, 13.53], [-0.0, 8.25, 14.25], [1.57, 8.24, 15.21], [0.0, 6.6, 16.11], [1.57, 8.24, 17.01], [0.0, 8.24, 17.88], [1.57, 6.63, 18.78], [3.14, 11.54, 6.57], [1.57, 13.19, 7.27], [3.14, 13.19, 8.21], [1.57, 11.54, 9.11], [3.14, 13.19, 10.01], [1.57, 9.9, 10.97], [0.0, 11.54, 11.7], [1.57, 13.19, 13.53], [-0.0, 11.56, 14.29], [1.57, 11.56, 15.25], [0.0, 9.9, 16.11], [1.57, 11.52, 17.09], [-0.0, 11.48, 17.96], [1.57, 9.81, 18.74], [3.14, 14.84, 6.57], [1.57, 16.49, 7.27], [3.14, 16.49, 8.21], [1.57, 14.84, 9.11], [3.14, 16.49, 10.01], [1.57, 13.19, 10.97], [0.0, 14.84, 11.7], [1.57, 16.49, 13.53], [3.14, 14.83, 14.32], [1.57, 14.82, 15.29], [-0.0, 13.18, 16.2], [1.57, 14.8, 17.18], [3.14, 14.82, 18.1], [1.57, 13.06, 18.98], [3.14, 5.01, 31.94], [1.57, 6.74, 31.51], [1.56, 4.37, 31.7], [1.57, 3.31, 29.89], [3.14, 5.07, 29.53], [3.14, 2.73, 29.21], [1.57, 5.74, 27.82], [1.57, 3.4, 27.48], [3.14, 5.18, 27.14], [3.14, 4.1, 25.75], [1.57, 5.88, 25.43], [1.57, 3.54, 25.05], [3.14, 6.53, 23.68], [3.14, 4.19, 23.37], [1.57, 5.96, 23.02], [1.57, 4.93, 20.54], [3.14, 6.54, 21.35], [3.14, 4.22, 20.8], [1.57, 0.88, 31.94], [3.14, 2.62, 31.51], [3.13, 0.25, 31.7], [3.14, 15.68, 29.89], [1.57, 0.95, 29.53], [1.57, 15.1, 29.21], [3.14, 1.61, 27.82], [3.14, 15.77, 27.48], [1.57, 1.06, 27.14], [1.57, 16.47, 25.75], [3.14, 1.75, 25.43], [3.14, 15.89, 25.04], [1.57, 2.43, 23.67], [1.57, 0.07, 23.36], [3.14, 1.85, 23.03], [3.14, 0.78, 21.54], [1.57, 2.5, 21.38], [1.57, 0.22, 21.03], [3.14, 13.25, 31.94], [1.57, 14.99, 31.51], [1.56, 12.62, 31.7], [1.57, 11.56, 29.89], [3.14, 13.32, 29.53], [3.14, 10.97, 29.21], [1.57, 13.98, 27.82], [1.57, 11.64, 27.48], [3.14, 13.43, 27.14], [3.14, 12.35, 25.75], [1.57, 14.11, 25.38], [1.57, 11.78, 25.03], [3.14, 14.79, 23.61], [3.14, 12.47, 23.29], [1.57, 14.25, 22.9], [1.57, 13.13, 21.45], [3.14, 14.93, 21.17], [3.14, 12.55, 20.82], [1.57, 9.13, 31.94], [3.14, 10.87, 31.51], [3.13, 8.49, 31.7], [3.14, 7.43, 29.89], [1.57, 9.19, 29.53], [1.57, 6.85, 29.21], [3.14, 9.86, 27.82], [3.14, 7.52, 27.48], [1.57, 9.3, 27.14], [1.57, 8.22, 25.75], [3.14, 10.0, 25.4], [3.14, 7.67, 25.04], [1.57, 10.67, 23.64], [1.57, 8.32, 23.3], [3.14, 10.07, 22.94], [3.14, 8.95, 21.34], [1.57, 10.78, 21.33], [1.57, 8.35, 20.77]], "largest_force_eV_per_A": 0.042}, "run_times": ["structure search with the learned potential PET-MAD and D3 (142 atoms): 294 s on 16 vCPUs (AMD EPYC).", "r²SCAN+rVV10 relaxation of a slab in our DFT code, 3 runs (70 to 142 atoms): 102 to 474 s each on 16 vCPUs (AMD EPYC, Intel Xeon).", "r²SCAN+rVV10 single point of a slab in our DFT code, 3 runs (70 to 142 atoms): 51 to 309 s each on 16 vCPUs (Intel Xeon)."]}